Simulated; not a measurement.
{"formula": "Sc2FeAl3", "space_group": "R-3m", "property": "electric field gradients and quadrupole couplings", "method": {"name": "r²SCAN", "program": "dft", "known_error": "In our tests on 74 crystals, none a known magnet or with a U, 83 quadrupole couplings lay typically 10% from the measured ones, but small ones can be far off, and in four salts with nearly degenerate d orbitals Fe's Mössbauer splittings were mostly 1.6 to 3 times too large."}, "notes": ["The gradients are for atoms at rest. Vzz is the tensor's principal value of largest size. A coupling is the size of eQVzz/h, for the isotope's tabulated quadrupole moment Q (Stone, IAEA, INDC(NDS)-0833, 2021).", "The gradients are those of the magnetic state, whose order, uneven filling of the orbitals or slight distortion can give a site a gradient or an asymmetry that the structure's symmetry forbids. Where it makes a site's atoms differ, the largest is given. An NQR line leaves out the hyperfine field of that order, which would split it.", "The remaining notes are on the crystal's structure and ground state.", "r²SCAN puts the magnetic metals Cr, Fe and Co too low in energy beside many of their compounds, so one that has been made can seem unstable, most of all where that element is among its competing phases.", "r²SCAN can give a metal moments that are too large, or that the real one lacks, and can choose the wrong order."], "caution": "Some of these results are doubtful; see the notes after them.", "values": {"sites": {"Sc": {"Vzz_1e21_V_per_m2": 1.02, "asymmetry": 0.0, "isotope": "45Sc", "quadrupole_coupling_size_MHz": 5.41, "highest_NQR_line_MHz": 1.16}, "Fe": {"Vzz_1e21_V_per_m2": 0.22, "asymmetry": 0.0}, "Al": {"Vzz_1e21_V_per_m2": -1.78, "asymmetry": 0.09, "Vzz_axis": "at 22° to its shortest bond (to Fe)", "isotope": "27Al", "quadrupole_coupling_size_MHz": 6.31, "highest_NQR_line_MHz": 1.89}}}, "structure": {"cell": {"a": 5.324, "c": 12.56}, "sites": [["Sc", "6c", 0, 0, 0.3734], ["Fe", "3a", 0, 0, 0], ["Al", "9d", 0.5, 0, 0.5]], "relaxed_in": "r²SCAN", "starting_structure": "a calculated one from the Alexandria database"}, "ground_state": {"method": "r²SCAN", "program": "dft", "energy_above_hull_meV_per_atom": 7, "magnetic_order": "ferromagnetic"}, "notes_on_the_results": {"notes": ["Among the atoms of Al, Vzz lies along 3 different directions.", "At Sc and Fe, a coarser mesh of k-points may change the gradient by up to a quarter, or by 0.04 × 10²¹ V/m² where it is small.", "The remaining notes are on the crystal's structure and ground state.", "The crystal lies 7 meV per atom above another structure of this formula, one built by analogy with a form of Sc₂RuAl₃, in space group P6_3/mmc."]}, "run_times": {"this_property": ["r²SCAN single point with electric field gradients, 2 runs (6 atoms, spin-polarised): 14 s (12×12×12 k-mesh) and 24 s (16×16×16 k-mesh) on 16 vCPUs (AMD EPYC).", "r²SCAN single point (6 atoms, 1,024 k-points, spin-polarised): 31 s on 4 vCPUs (AMD EPYC).", "Together these used 12 vCPU-minutes."]}}